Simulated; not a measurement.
{"formula": "TaS5", "space_group": "P2_1/m", "property": "phonon spectrum", "method": {"name": "harmonic phonons by finite displacements in r²SCAN+rVV10", "program": "Our DFT code for the forces and phonopy 4.13 for the dynamical matrices, with our own scripts for the force constants, their interpolation and the sums", "known_error": "In our tests of r²SCAN, 11 of 136 crystals with a measured structure had an imaginary mode, and in 7 crystals whose lowest mode was at 20i to 73i cm⁻¹, VASP's lay within 9 cm⁻¹ of it. Those tests had phonopy's usual interpolation, and not this one, which hasn't been tested against measurement. It's least sure for the softest sound waves, which it can make too stiff or too soft, above all in layers, chains or molecules."}, "notes": ["The force constants are from frozen waves at 8 distinct wavevectors, on a superlattice that is at least 6 Å across.", "The electrons are smeared by 0.15 eV, which weakens any anomaly that comes from the Fermi surface.", "The zone's boundary is listed only where a wave doubles the cell.", "In a metal an imaginary mode can depend on the functional: in our test on a compound without moments, one of about 70i cm⁻¹ in r²SCAN was a real 75 in PBEsol.", "The k-points can move a metal's low modes far: in our tests a denser mesh raised one by half in one metal, and made a large imaginary one real in another.", "A negative frequency is an imaginary one.", "Wavevectors q are in the reciprocal axes of the conventional cell.", "The values leave out spin–orbit coupling."], "caution": "Some of these results are doubtful; see the notes after them.", "values": {"has_imaginary_modes": true, "most_imaginary_frequency_cm-1": -86, "most_imaginary_at": "q = (1/2, 0, 0)", "highest_frequency_cm-1": 533, "optical_frequencies_at_gamma_cm-1": [54, 60, 61, 96, 118, 129, 136, 147, 165, 173, 180, 182, 182, 220, 222, 227, 235, 244, 247, 260, 261, 279, 285, 299, 301, 324, 332, 351, 358, 523, 527, 531, 531], "frequencies_at_zone_boundary_cm-1": {"q = (1/2, 0, 0)": [-86, -73, 46, 89, 90, 104, 122, 125, 126, 133, 145, 150, 159, 186, 210, 224, 243, 245, 251, 253, 266, 268, 276, 278, 283, 285, 304, 313, 318, 327, 331, 334, 512, 525, 526, 527], "q = (1/2, 0, 1/2)": [-85, -71, 50, 89, 89, 106, 122, 124, 126, 134, 147, 152, 158, 186, 210, 224, 241, 241, 251, 256, 266, 268, 276, 278, 282, 286, 306, 313, 319, 327, 331, 334, 512, 526, 526, 527], "q = (1/2, 1/2, 0)": [-73, -73, 59, 59, 95, 95, 118, 118, 129, 129, 149, 149, 168, 168, 222, 222, 242, 242, 251, 251, 267, 267, 280, 280, 282, 282, 308, 308, 325, 325, 331, 331, 519, 519, 526, 526], "q = (1/2, 1/2, 1/2)": [-72, -72, 60, 60, 95, 95, 119, 119, 129, 129, 150, 150, 167, 167, 222, 222, 239, 239, 253, 253, 267, 267, 281, 281, 282, 282, 309, 309, 325, 325, 331, 331, 518, 518, 526, 526], "q = (0, 0, 1/2)": [15, 28, 50, 50, 65, 73, 99, 118, 127, 128, 147, 169, 176, 179, 182, 186, 219, 221, 227, 235, 244, 246, 258, 260, 277, 282, 299, 303, 325, 332, 353, 358, 523, 527, 533, 533], "q = (0, 1/2, 0)": [18, 18, 38, 38, 67, 67, 97, 97, 128, 128, 168, 168, 174, 174, 180, 180, 221, 221, 234, 234, 247, 247, 259, 259, 282, 282, 301, 301, 327, 327, 355, 355, 525, 525, 531, 531], "q = (0, 1/2, 1/2)": [46, 46, 48, 48, 70, 70, 93, 93, 128, 128, 166, 166, 177, 177, 182, 182, 220, 220, 233, 233, 247, 247, 257, 257, 279, 279, 302, 302, 328, 328, 356, 356, 526, 526, 533, 533]}, "dispersion_cm-1": {"(ζ, 0, 0)": {"ζ = 0": [0, 0, 0, 54, 60, 61, 96, 118, 129, 136, 147, 165, 173, 180, 182, 182, 220, 222, 227, 235, 244, 247, 260, 261, 279, 285, 299, 301, 324, 332, 351, 358, 523, 527, 531, 531], "ζ = 1/4*": [-39, -23, 68, 74, 80, 102, 119, 121, 129, 137, 145, 172, 182, 194, 196, 212, 229, 237, 238, 244, 252, 254, 258, 261, 283, 289, 292, 292, 322, 324, 340, 347, 519, 523, 528, 529], "ζ = 1/2": [-86, -73, 46, 89, 90, 104, 122, 125, 126, 133, 145, 150, 159, 186, 210, 224, 243, 245, 251, 253, 266, 268, 276, 278, 283, 285, 304, 313, 318, 327, 331, 334, 512, 525, 526, 527]}, "(0, ζ, 0)": {"ζ = 0": [0, 0, 0, 54, 60, 61, 96, 118, 129, 136, 147, 165, 173, 180, 182, 182, 220, 222, 227, 235, 244, 247, 260, 261, 279, 285, 299, 301, 324, 332, 351, 358, 523, 527, 531, 531], "ζ = 1/4*": [7, 20, 28, 44, 53, 78, 89, 115, 121, 134, 159, 166, 173, 179, 180, 181, 220, 221, 229, 235, 245, 248, 259, 260, 280, 284, 300, 301, 325, 330, 352, 357, 524, 527, 531, 531], "ζ = 1/2": [18, 18, 38, 38, 67, 67, 97, 97, 128, 128, 168, 168, 174, 174, 180, 180, 221, 221, 234, 234, 247, 247, 259, 259, 282, 282, 301, 301, 327, 327, 355, 355, 525, 525, 531, 531]}, "(0, 0, ζ)": {"ζ = 0": [0, 0, 0, 54, 60, 61, 96, 118, 129, 136, 147, 165, 173, 180, 182, 182, 220, 222, 227, 235, 244, 247, 260, 261, 279, 285, 299, 301, 324, 332, 351, 358, 523, 527, 531, 531], "ζ = 1/4*": [10, 20, 35, 56, 61, 66, 98, 118, 129, 131, 147, 167, 174, 179, 181, 185, 219, 221, 227, 236, 244, 246, 259, 261, 278, 283, 299, 302, 325, 332, 352, 358, 523, 527, 532, 532], "ζ = 1/2": [15, 28, 50, 50, 65, 73, 99, 118, 127, 128, 147, 169, 176, 179, 182, 186, 219, 221, 227, 235, 244, 246, 258, 260, 277, 282, 299, 303, 325, 332, 353, 358, 523, 527, 533, 533]}}, "density_of_states": {"bin_width_cm-1": 40, "percent_of_modes": [2, 7, 8, 11, 9, 10, 18, 11, 10, 0, 0, 0, 1, 10], "percent_imaginary": 3.1}, "mean_frequency_cm-1": null, "zero_point_energy_meV_per_atom": null, "vibrational_entropy_J_per_K_mol_atoms": null, "isochoric_heat_capacity_J_per_K_mol_atoms": null}, "structure": {"cell": {"a": 3.459, "b": 11.832, "c": 6.506, "beta": 105.35}, "sites": [["Ta", "2e", 0.2309, 0.25, 0.0852], ["S", "2e", 0.5837, 0.25, 0.8077], ["S", "4f", 0.147, 0.0499, 0.9227], ["S", "4f", 0.1451, 0.6628, 0.6651]], "relaxed_in": "r²SCAN+rVV10", "starting_structure": "a calculated one from the Alexandria database"}, "ground_state": {"method": "r²SCAN+rVV10", "program": "our DFT code", "energy_above_hull_meV_per_atom": 101, "magnetic_order": "none"}, "notes_on_the_results": {"notes": ["For the interpolation, each force constant is shared among its pair's periodic images, with weights that fall as the seventh power of their distance, and the shares are then adjusted to meet Born and Huang's conditions of rotational invariance and zero stress. That leaves the modes at the superlattice's own wavevectors as they were calculated.", "The imaginary modes weren't calculated again with more k-points, although too few can make one where the bands are steep.", "There are imaginary modes at 4 of the 8 wavevectors that were calculated. The lowest calculated mode is 86i cm⁻¹ at q = (1/2, 0, 0). It has 97% of its kinetic energy on S. S moves furthest. So the crystal, as calculated, would distort at 0 K, unless zero-point motion prevents it. Heat can make such a structure stable, which harmonic phonons can't show.", "The sums over the modes don't count as values, since they need every mode to be real. With every imaginary mode, which is 3.1% of all, taken as a real one of the same size, the sums over the zone give a mean frequency of 237 cm⁻¹, a zero-point energy of 44.2 meV per atom, and at 298 K an entropy of 28.0 and a heat capacity of 21.9 J/(K·mol of atoms). The lowest gap in the spectrum runs from 358 to 512 cm⁻¹.", "The dispersion's lines are in the reciprocal axes of the conventional cell, and run from Γ up to the wave that doubles the primitive cell. A point with * is interpolated, which is least sure for the lowest branches, and can make a real mode imaginary, or an imaginary one real. On a superlattice under 10 Å across, a low mode with * can be off by half or more, as one was in our test of HfVGe."]}, "run_times": {"this_property": ["Our DFT code, r²SCAN+rVV10 single point, 87 runs: from 17 s (12 atoms, 288 k-points) to 70 s (24 atoms, 144 k-points) on 16 vCPUs (AMD EPYC), summing to 52 min.", "phonopy, phonon spectrum and thermal properties from given force constants (12 atoms): 2 s on 4 vCPUs (AMD EPYC).", "phonopy, phonon spectrum and thermal properties from given force constants (12 atoms): 3 s on 1 vCPU (Intel Xeon).", "phonopy, phonon density of states from given force constants (12 atoms): 1 s on 1 vCPU (Intel Xeon).", "phonopy, phonon dispersion from given force constants (12 atoms): 1 s on 1 vCPU (Intel Xeon).", "Together these used 14 vCPU-hours."]}}